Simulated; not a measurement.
{"formula": "Ir5Pt", "space_group": "Cmmm", "property": "Bader charges", "method": {"name": "r²SCAN, with Bader's analysis of the density", "program": "our DFT code", "known_error": "In our tests on over 100 crystals, our DFT code's and VASP's mean charges of an element differed by 0.01 e in the median, and by about 0.3 e at most, in perchlorates, where our DFT code's match a calculation with all the electrons."}, "notes": ["A Bader charge is not an oxidation state: in a salt it's usually smaller, and in an alloy it also counts how the atoms share the space.", "Our own script averages the atoms' charges, and gives any maximum of the density on a bond between two like atoms of a non-metal or metalloid to those atoms.", "Electrons between the atoms, as in an electride, count as an atom's unless the density has a maximum there.", "The values leave out spin–orbit coupling."], "caution": "The crystal's structure or ground state is in some doubt; see the notes after the results.", "values": {"mean_charges_e": {"Ir": 0.03, "Pt": -0.17}, "mean_basin_volumes_Å3": {"Ir": 14.3, "Pt": 14.8}}, "structure": {"cell": {"a": 3.856, "b": 11.606, "c": 3.857}, "sites": [["Ir", "2a", 0, 0, 0], ["Ir", "4i", 0, 0.3314, 0], ["Ir", "4j", 0, 0.1708, 0.5], ["Pt", "2c", 0.5, 0, 0.5]], "relaxed_in": "r²SCAN", "starting_structure": "a calculated one from the Alexandria database"}, "ground_state": {"method": "r²SCAN", "program": "our DFT code", "energy_above_hull_meV_per_atom": 46, "magnetic_order": "none"}, "notes_on_the_results": {"notes": ["The remaining notes are on the crystal's structure and ground state.", "Another structure of this formula, one from Alexandria in space group P4/mmm, lies 16 meV per atom below the crystal."]}, "run_times": {"this_property": ["Our DFT code, r²SCAN single point with Bader charges (6 atoms, 972 k-points): 51 s on 4 vCPUs (Intel Xeon)."]}}